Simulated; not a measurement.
{"material": "P4/nmm LaOBr(001) on P4₂/mnm RuO₂(100)", "what": "A dielectric film's permittivity, and the inverse capacitance of its ideal interface, calculated in r²SCAN+rVV10", "check_against_measurements": "The interface capacitance from this method failed its check against measurements, so it is only an ideal, abrupt interface's and shouldn't be taken for a real device's. On six measured capacitors it did worse than guessing, being about 60 m²/F too low for two of amorphous Al₂O₃, for which sapphire stood in, and from 7 too low to 9 too high for the others. The permittivities were far better than guessing, but also missed the bars that were set beforehand: the static one through a few crystals with soft modes, and the electronic one narrowly.", "cell": {"method": "Both lattices are from r²SCAN+rVV10 in VASP, and the electrode is strained to fit the film. This is the pair's smallest fit, whose faces needn't be those that would grow. The learned potential PET-MAD, with D3's dispersion, relaxed 32 placings and chose the endings and how the two lie. r²SCAN+rVV10 in our DFT code then relaxed the stack to 0.01 eV/Å, within any symmetry that it nearly had, and with the electrode's last 3 Å held where that potential left it. The DFT runs have no spin. It wasn't searched for unstable modes, and nothing tests whether the two would react.", "film": {"bulk_lattice_lengths_A": [4.143, 4.143, 7.401], "atoms": 150, "thickness_between_outer_atoms_A": 35.3, "plane_at_the_interface_before_relaxing": "5 Br"}, "electrode": {"bulk_lattice_lengths_A": [4.469, 4.469, 3.11], "atoms": 108, "thickness_between_outer_atoms_A": 12.8, "plane_at_the_interface_before_relaxing": "6 O", "strain_in_the_plane": "+3.7% and −0.7%"}, "shortest_distance_across": "2.90 Å, from the electrode's O to the film's Br"}, "definitions": "The permittivity is along the film's normal. For a film of thickness t, 1/C per area is t/(ε ε₀) plus this one interface's inverse capacitance, and a capacitor's other interface adds its own. t counts from where the film would begin if all its atoms had the density of its middle, and each Å by which that plane is moved into the film adds 11.29/ε m²/F. A negative value only means that the film acts thinner than t. The added oxide thickness is the same quantity in Å of SiO₂. The electrode's imperfect screening is included. A small part of that, the Fermi level's rise within its bands, was worked out from its levels outside the program. Here t counts from 1.69 Å above the electrode's highest atom. Our DFT code's own output counts t from the input's dielectric_boundary, midway between the two sides, and lacks that small part, so it prints another value.", "with_relaxed_ions": {"method": "r²SCAN+rVV10, with electrons drawn in by a charged sheet over the film. The ions relax in its field, at 0 K, with the film free along its normal and in shear but clamped in its plane. Constant forces cancel those that the first relaxation left.", "program": "our DFT code", "no_value": "A run gave no result, as it passed its time limit."}, "with_frozen_ions": {"method": "r²SCAN+rVV10, on 3×3 k-points with 0.15 eV of Gaussian smearing. A charged sheet over the film draws in 3×10¹² electrons per cm², and the values come from a straight line through the potential's change in the film. The ions are frozen.", "program": "Our DFT code (PAW, 500 eV)", "known_error": "The permittivity was 5% too high on average, against 36 measured crystals. This inverse capacitance wasn't compared with measurements. A k-mesh twice as fine moved it by up to 0.3 m²/F on ten electrodes. VASP repeated it within 0.5 on five of the six stacks that had a value in both codes.", "errors_from_the_lines_bend_and_any_leak_alone": {"permittivity": 0.002, "inverse_capacitance_m2_per_F": 0.03}, "electronic_permittivity": 4.27, "inverse_interface_capacitance_m2_per_F": 12.0, "added_oxide_thickness_A": 4.1}, "bulk_crystal": {"method": "The dielectric response of the film's bulk crystal in r²SCAN+rVV10, along the film's normal, at 0 K and in a fixed cell", "program": "our DFT code", "known_error": "Against measurements, the electronic value was 5% too high on average (41 crystals). The static one was a median of 5% off (43), but up to 60% too high where a mode is soft, and over three times too high in rutile.", "pressure_at_this_lattice_GPa": 0.1, "static_permittivity": 11.1, "electronic_permittivity": 4.27}, "structure": {"about": "As relaxed above. The first 150 atoms are the film's.", "cell_in_the_plane_A": [[4.143, 8.287], [-8.287, 4.143]], "symbols": "Br La O O La Br Br La O O La Br Br La O O La Br Br La O O La Br Br La O O La Br Br La O O La Br Br La O O La Br Br La O O La Br Br La O O La Br Br La O O La Br Br La O O La Br Br La O O La Br Br La O O La Br Br La O O La Br Br La O O La Br Br La O O La Br Br La O O La Br Br La O O La Br Br La O O La Br Br La O O La Br Br La O O La Br Br La O O La Br Br La O O La Br Br La O O La Br Br La O O La Br O Ru O O Ru O O Ru O O Ru O O Ru O O Ru O O Ru O O Ru O O Ru O O Ru O O Ru O O Ru O O Ru O O Ru O O Ru O O Ru O O Ru O O Ru O O Ru O O Ru O O Ru O O Ru O O Ru O O Ru O O Ru O O Ru O O Ru O O Ru O O Ru O O Ru O O Ru O O Ru O O Ru O O Ru O O Ru O O Ru O", "positions_A": "-2.01 4.09 56.65; -4.08 6.16 55.06; -4.08 4.09 53.87; -2.01 6.16 53.87; -2.01 4.09 52.68; -4.08 6.16 51.18; -2.00 4.09 49.14; -4.08 6.16 47.65; -4.08 4.09 46.46; -2.00 6.16 46.46; -2.00 4.09 45.26; -4.08 6.16 43.77; -2.00 4.09 41.73; -4.07 6.16 40.24; -4.07 4.09 39.05; -2.00 6.16 39.05; -2.00 4.09 37.85; -4.07 6.16 36.36; -2.00 4.09 34.32; -4.07 6.16 32.83; -4.07 4.08 31.64; -2.00 6.16 31.63; -2.00 4.08 30.44; -4.07 6.15 28.95; -2.00 4.07 26.91; -4.07 6.15 25.41; -4.07 4.06 24.22; -1.99 6.15 24.25; -1.99 4.08 23.04; -4.05 6.14 21.60; -2.01 8.24 56.65; -4.08 10.31 55.06; -4.08 8.24 53.87; -2.01 10.31 53.87; -2.01 8.24 52.68; -4.08 10.31 51.18; -2.00 8.23 49.14; -4.08 10.31 47.65; -4.08 8.23 46.46; -2.00 10.31 46.46; -2.00 8.23 45.26; -4.08 10.31 43.77; -2.00 8.23 41.73; -4.07 10.30 40.24; -4.07 8.23 39.05; -2.00 10.30 39.05; -2.00 8.23 37.85; -4.07 10.30 36.36; -2.00 8.23 34.32; -4.07 10.30 32.83; -4.07 8.23 31.64; -2.00 10.30 31.64; -2.00 8.23 30.44; -4.07 10.30 28.95; -2.00 8.23 26.91; -4.07 10.30 25.41; -4.07 8.24 24.23; -2.00 10.30 24.20; -2.00 8.22 23.03; -4.14 10.33 21.40; -6.15 4.09 56.65; 0.07 2.02 55.06; -8.22 4.09 53.87; -6.15 6.16 53.87; -6.15 4.09 52.68; 0.07 2.02 51.18; -6.15 4.09 49.14; 0.07 2.02 47.65; 0.07 -0.05 46.46; -6.15 6.16 46.46; -6.15 4.09 45.26; 0.07 2.02 43.77; -6.15 4.09 41.73; 0.07 2.02 40.24; 0.07 -0.06 39.05; -6.15 6.16 39.05; -6.15 4.09 37.85; 0.07 2.02 36.36; -6.14 4.09 34.32; 0.07 2.01 32.83; 0.07 -0.06 31.64; -6.14 6.16 31.64; -6.14 4.08 30.44; 0.08 2.01 28.95; -6.14 4.07 26.91; 0.08 2.00 25.42; -4.07 12.36 24.21; -6.14 6.15 24.24; -6.14 4.08 23.02; 0.19 2.02 21.45; 2.14 4.09 56.65; 0.07 6.16 55.06; 0.07 4.09 53.87; 2.14 6.16 53.87; 2.14 4.09 52.68; 0.07 6.16 51.18; 2.14 4.09 49.14; 0.07 6.16 47.65; 0.07 4.09 46.46; 2.14 6.16 46.46; 2.14 4.09 45.26; 0.07 6.16 43.77; 2.14 4.09 41.73; 0.07 6.16 40.24; 0.07 4.09 39.05; 2.14 6.16 39.05; 2.14 4.09 37.85; 0.07 6.16 36.36; 2.14 4.09 34.32; 0.07 6.16 32.83; 0.07 4.08 31.63; 2.14 6.16 31.64; 2.14 4.08 30.44; 0.07 6.16 28.95; 2.15 4.09 26.91; 0.07 6.16 25.42; 0.08 4.08 24.24; 2.14 6.16 24.22; 2.14 4.08 23.05; -0.01 6.15 21.49; 2.14 8.24 56.65; -4.08 2.02 55.06; 0.07 8.24 53.87; -2.01 2.02 53.87; 2.14 8.24 52.68; -4.08 2.02 51.18; 2.14 8.23 49.14; -4.08 2.02 47.65; 0.07 8.23 46.46; -2.00 2.02 46.46; 2.14 8.23 45.26; -4.08 2.02 43.77; 2.14 8.23 41.73; -4.07 2.02 40.24; 0.07 8.23 39.05; -2.00 2.02 39.05; 2.14 8.23 37.85; -4.07 2.02 36.36; 2.14 8.23 34.32; -4.07 2.01 32.83; 0.07 8.23 31.64; -2.00 2.01 31.64; 2.14 8.23 30.44; -4.07 2.01 28.95; 2.15 8.23 26.91; 0.08 10.29 25.41; 0.07 8.23 24.22; -1.99 2.00 24.20; 2.14 8.22 23.01; 0.11 10.25 21.38; -4.06 11.40 6.00; -4.28 9.78 6.96; -2.71 10.72 7.82; 2.77 6.25 8.24; 2.69 8.02 9.14; -2.92 9.10 10.03; -4.30 11.52 10.43; -4.22 9.75 11.32; -2.75 10.74 12.20; 2.77 6.25 12.60; 2.68 8.02 13.48; -2.92 9.10 14.36; -4.31 11.52 14.79; -4.20 9.74 15.66; -2.74 10.74 16.57; 2.83 6.22 17.01; 2.62 8.05 17.83; -2.65 8.95 18.83; 0.08 9.32 6.00; -0.14 7.71 6.96; 1.43 8.65 7.82; -1.37 8.33 8.24; -1.45 10.09 9.14; 1.23 7.03 10.03; -0.16 9.44 10.43; -0.08 7.68 11.32; 1.39 8.67 12.20; -1.37 8.32 12.60; -1.46 10.10 13.48; 1.22 7.03 14.36; -0.16 9.45 14.78; -0.07 7.67 15.66; 1.40 8.66 16.54; -1.30 8.30 17.01; -1.51 10.13 17.86; 1.46 6.92 18.79; -5.44 8.63 6.00; -5.66 7.02 6.96; -4.10 7.96 7.82; 1.39 3.49 8.24; 1.31 5.26 9.14; -4.30 6.33 10.03; -5.68 8.75 10.43; -5.60 6.99 11.32; -4.14 7.98 12.20; 1.39 3.49 12.60; 1.30 5.26 13.48; -4.31 6.34 14.36; -5.69 8.76 14.78; -5.60 6.99 15.66; -4.13 7.98 16.54; 1.44 3.46 17.01; 1.24 5.29 17.83; -4.13 6.26 18.70; -1.30 6.56 6.00; -1.52 4.94 6.96; 0.05 5.89 7.82; -2.76 5.56 8.24; -2.83 7.33 9.14; -0.16 4.26 10.03; -1.54 6.68 10.43; -1.46 4.92 11.32; 0.01 5.91 12.20; -2.75 5.56 12.60; -2.84 7.33 13.48; -0.16 4.27 14.36; -1.54 6.68 14.78; -1.44 4.91 15.66; 0.02 5.91 16.55; -2.70 5.53 17.00; -2.89 7.37 17.81; 0.06 4.16 18.80; -6.82 5.87 6.00; -7.04 4.25 6.96; -5.48 5.20 7.82; 0.01 0.73 8.24; -0.07 2.49 9.14; -5.68 3.57 10.03; -7.06 5.99 10.43; -6.98 4.23 11.32; -5.52 5.22 12.20; 0.01 0.73 12.60; -0.08 2.50 13.48; -5.69 3.58 14.37; -7.07 5.99 14.78; -6.98 4.22 15.67; -5.51 5.22 16.53; 0.07 0.70 17.02; -0.14 2.53 17.85; -5.49 3.50 18.79; -2.68 3.80 6.00; -2.90 2.18 6.96; -1.33 3.12 7.82; -4.14 2.80 8.24; -4.21 4.56 9.14; -1.54 1.50 10.03; -2.92 3.92 10.43; -2.84 2.15 11.32; -1.37 3.15 12.20; -4.13 2.80 12.60; -4.23 4.57 13.48; -1.55 1.51 14.36; -2.92 3.92 14.78; -2.83 2.15 15.66; -1.36 3.14 16.55; -4.07 2.77 17.02; -4.29 4.60 17.81; -1.37 1.39 18.77"}, "run_times": ["structure search with the learned potential PET-MAD and D3 (258 atoms): 463 s on 16 vCPUs (AMD EPYC).", "r²SCAN+rVV10 relaxation of the stack in our DFT code (258 atoms): 2,530 s on 32 vCPUs (AMD EPYC).", "r²SCAN+rVV10 gating of the stack with frozen ions in our DFT code (258 atoms): 1,419 s on 60 vCPUs (Intel Xeon).", "r²SCAN+rVV10 gating of the stack in our DFT code, with no result as it passed its time limit: 36,004 s on 60 vCPUs (AMD EPYC).", "r²SCAN+rVV10 dielectric response of the bulk crystal in our DFT code (6 atoms): 66 s on 16 vCPUs (Intel Xeon)."]}